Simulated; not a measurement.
{"formula": "Sr3Ge2Si2", "space_group": "C2/m", "property": "orbital make-up of the electronic states", "method": {"name": "r²SCAN, with Löwdin's projections of the states", "program": "our DFT code", "known_error": "In our tests on 61 crystals, our DFT code and VASP agreed within 0.05 eV on a centre and 1 point on a share nine times in ten, but another choice of orbitals often changes a share by 10 to 60% of itself, and typically moves a centre by 0.1 eV, or by 0.3 for an early metal's d and 0.7 for a metal's p."}, "notes": ["Our DFT code projects the states on free atoms' orbitals, made orthogonal by Löwdin's method, and our own script averages over energy, so counts and shares are approximate.", "A shell's centre is the mean energy of the middle 80% of its filled states, over all its element's atoms, and its marks are the means around their 10% and 90% points. Its count includes its share of the bonds, so a formally empty shell has one too.", "Energies are from the Fermi level, and states are counted down to −17 eV. A shell may have gaps between its marks, so its centre is a mean and needn't be a level. Weight in a distant band can pull a mark far out, and the centre too.", "Densities of states are of both spins, and are converged to about 5%, except beside narrow peaks and in dips. Those at the Fermi level are averaged over about 0.1 eV, so beside a steep edge they take in its tail.", "The rest of the states lies in shells that aren't named, such as most elements' outer s, or in no orbital, as between the atoms. Most metals' empty p shells aren't projected on, so their neighbours' counts and shares take in part of that weight.", "The empty d shell of Sr is projected on for the shares, and not for the counts.", "The d shell of Sr is wide enough to take in part of the neighbours' states, so its weight at the Fermi level can be too high."], "structure": {"cell": {"a": 11.45, "b": 4.584, "c": 8.022, "beta": 117.55}, "sites": [["Sr", "2a", 0, 0, 0], ["Sr", "4i", 0.1805, 0, 0.633], ["Ge", "4i", 0.4831, 0, 0.6627], ["Si", "4i", 0.302, 0, 0.0685]], "relaxed_in": "r²SCAN", "starting_structure": "a calculated one from the Alexandria database"}, "values": {"filled_shells": {"Ge 4s": {"electrons_per_atom": 1.6, "centre_eV": -8.32, "lower_mark_eV": -10.2, "upper_mark_eV": -4.3}, "Ge 4p": {"electrons_per_atom": 3.5, "centre_eV": -2.19, "lower_mark_eV": -5.2, "upper_mark_eV": -0.8}, "Si 3p": {"electrons_per_atom": 3.3, "centre_eV": -2.98, "lower_mark_eV": -7.5, "upper_mark_eV": -0.7}}, "states_at_the_fermi_level_per_eV_per_atom": 0.27, "mean_states_per_eV_per_atom_in_ranges_from_the_fermi_level": {"−1.5 to 0 eV": 0.47, "−0.3 to 0 eV": 0.27, "0 to 0.3 eV": 0.3, "0 to 1.5 eV": 0.42}, "shares_at_the_fermi_level_percent": {"Sr 4d": 37, "Si 3p": 30, "Ge 4p": 21, "Ge 4s": 1, "the rest": 10}, "states_at_the_fermi_level_per_eV_per_atom_of_its_element": {"Sr 4d": 0.24, "Ge 4s": 0.012, "Ge 4p": 0.2, "Si 3p": 0.28}}, "ground_state": {"method": "r²SCAN", "program": "our DFT code", "energy_above_hull_meV_per_atom": 40, "magnetic_order": "none"}, "notes_on_the_results": {"notes": ["Within 1.5 eV of the Fermi level the density of states, per eV and atom and averaged over about 0.1 eV, is highest (0.80) at −1.30 eV. It stays above half of that from −2.73 to −0.53 eV, which reaches beyond those 1.5 eV. Within 1.5 eV of the Fermi level it is lowest (0.26) at −0.05 eV."]}, "run_times": {"this_property": ["Our DFT code, r²SCAN single point with density of states, 2 runs (7 atoms, 9×9×9 k-mesh, 17×17×17 k-mesh for the density of states): 50 to 77 s each on 16 vCPUs.", "Of these, the runs added for the analysis of the shells (methods run: r²SCAN) used 21 vCPU-minutes.", "Of these, the runs added for the analysis of the Fermi level (methods run: r²SCAN) used 13 vCPU-minutes.", "A calculation may also rest on runs that weren't added for it."]}}